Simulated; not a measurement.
{"formula": "ZnCr2Se4", "space_group": "Fd-3m", "property": "the paramagnet's gap, local moments and mass enhancement, from its d electrons' repulsion", "method": {"name": "DFT+DMFT, starting from the crystal as relaxed in r²SCAN", "program": "w2dynamics 1.1.5; Quantum ESPRESSO 7.5; TRIQS 4.0.2", "settings": {"double_counting": "following", "bands": "pbesol", "kelvin": 600, "anion_u": true}, "run_in": "PBEsol+DMFT at 600 K", "by_quantity": ["band gap: PBEsol+DMFT at 600 K, paramagnetic"], "in_general": "Dynamical mean-field theory solves open d shells' density–density repulsion by quantum Monte Carlo, without magnetic order, spin–orbit coupling or correlations between atoms. It starts from DFT, with a fixed U lowering anions' p levels. U is from linear response (±0.5 eV), and J 70% of the atom's. Gaps are mostly within 1 eV of measurement (Fe₂O₃'s is nearly doubled), γ within about threefold. Some Mott insulators stay metallic. This calculation starts from PBEsol's bands. In our tests its gaps on r²SCAN's and PBEsol's bands differed by up to about 0.8 eV, either way. On r²SCAN's its γ was lower in 9 of 10 metals, typically by 15%, and so further below measurement in 8. On r²SCAN's bands over a third of the high-spin oxides of Mn, Fe and Co didn't settle, and so got no values. On PBEsol's, the fluoride MnF₂'s gap is 2 to 4 eV too narrow. Quantum ESPRESSO gives the bands and U. TRIQS gives the orbitals and lattice sums, and w2dynamics the Monte Carlo, which TRIQS repeats. Our own scripts run the loop, fit the self-energy, and derive gaps, masses and γ.", "caveats": ["A broad band may give none, though it holds many states. The gap is found from a self-energy that is continued from imaginary frequencies, so gaps that differ by under about 0.4 eV may differ only by noise.", "Hund's coupling, the double counting and the use of a U on anions were chosen here to suit measured gaps, masses and heat capacities, perhaps including this crystal's."]}, "notes": ["DFT+DMFT of the paramagnet at 600 K, by w2dynamics and TRIQS on Quantum ESPRESSO's PBEsol bands without spin. The p levels are lowered by a fixed U, from linear response in other compounds: 3 eV on Se. The d shells have U from linear response and J at 70% of the free atom's: 4.5 and 0.70 eV for Cr."], "structure": {"origin_choice": 2, "cell": {"a": 10.536}, "sites": [["Zn", "8a", 0.125, 0.125, 0.125], ["Cr", "16d", 0.5, 0.5, 0.5], ["Se", "32e", 0.2594, 0.2594, 0.2594]], "relaxed_in": "r²SCAN", "starting_structure": "a calculated one from the Materials Project"}, "values": {"paramagnet's_state_by_DMFT_(insulator_semimetal_bad_metal_damped_metal_or_Fermi_liquid)": "insulator", "paramagnet's_gap_by_DMFT_in_eV": 1.0, "magnetic_ions'_share_of_the_states_at_the_poorer_edge_of_the_gap_by_DMFT_taken_as_0_if_there_is_no_gap_or_a_wide_band_sets_it_in_%": 34, "mass_enhancement_by_DMFT": null, "electronic_heat_capacity_coefficient_γ_by_DMFT_per_formula_unit_in_mJ/(mol_K²)": null, "paramagnet's_largest_lasting_local_moment_along_one_axis_by_DMFT_in_μB": 3.2, "largest_instantaneous_local_moment_along_one_axis_by_DMFT_in_μB": 3.42}, "notes_on_the_results": {"notes": ["The paramagnet is an insulator, with a gap of 1.0 eV, where the bands have none. In their nearest 0.5 eV, the main bodies of states are 34% Cr d on the filled side and 59% Cr d on the empty one.", "Cr's d shell holds 4.58 electrons with its share of the bonds (4.83 in the bands), and that number fluctuates by ±0.80. Electrons in each orbital, lowest level first: t₂g 1.03; t₂g 1.04 × 2; eg 0.73 × 2.", "Cr's moment is 3.42 μB at any instant, as a root mean square along one axis, and 3.22 μB of that lasts rather than being screened. Its d states peak at about −1.2 and +1.6 eV from the middle of the gap. Peaks that lie over 1 eV away are rough, and may merge. A broad band may give none, though it holds many states. The gap is found from a self-energy that is continued from imaginary frequencies, so gaps that differ by under about 0.4 eV may differ only by noise."]}, "run_times": {"this_calculation": ["Quantum ESPRESSO, DFPT@PBEsol linear-response Hubbard U with its ground state (14 atoms, 1 perturbed atom, coarse k- and q-meshes): 2.2 min on 16 vCPUs (Intel Xeon)."]}}